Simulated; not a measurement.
{"formula": "Y2MoO6", "space_group": "P4_2/mnm", "property": "surface energy and band edges", "of": {"face": "(1 1 0)", "termination": "O, with 2 O at 0.63 Å beneath it as cut"}, "method": {"name": "r²SCAN on a slab, with HSE06 for the band edges that are marked so", "program": "dft", "known_error": "In our tests on ten faces, ionisation energies were on average 0.4 eV off in HSE06 and 0.8 in r²SCAN, and up to 1.1 and 1.7 too low (MgO), and seven faces' affinities 0.3 and 0.4 eV off on average, and up to 0.9 and 1.2; the surface energy is untested."}, "notes": ["The band edges are the crystal's own, and leave out the face's states in the gap.", "The cut isn't flat, but goes round some atoms.", "The cut breaks 11.5 Y–O (2.23 to 2.30 Å) bonds per nm², for the two new faces together.", "The slab is bare and stoichiometric. A learned potential (PET-OMat) chose its cut and starting positions, from which r²SCAN relaxed it, with its middle held. A reconstruction may have been missed.", "The remaining notes are on the crystal's structure and ground state.", "The gap in r²SCAN is typically 20 to 30% too narrow, by our tests."], "caution": "The crystal's structure or ground state is in some doubt; see the notes after the results.", "values": {"surface_energy_J_per_m2": 0.86, "ionisation_energy_eV": 6.86, "electron_affinity_eV": 4.55, "ionisation_energy_hse06_eV": 7.55, "electron_affinity_hse06_eV": 4.29, "gap_at_face_eV": 2.16, "filled_surface_states_above_valence_top_eV": 0.15, "tensile_surface_stress_averaged_over_directions_N_per_m": 0.7, "outer_atoms_move_out_from_slab_middle_A": {"O": -0.02}}, "structure": {"cell": {"a": 4.953, "c": 9.892}, "sites": [["Y", "4e", 0, 0, 0.3319], ["Mo", "2a", 0, 0, 0], ["O", "4f", 0.2741, 0.2741, 0], ["O", "8j", 0.3159, 0.3159, 0.3553]], "relaxed_in": "r²SCAN", "starting_structure": "a calculated one from the Alexandria database", "slab": {"atoms": 90, "thickness_A": 17.5, "surface_cell": {"a": 7.0, "b": 9.89, "gamma": 90.0}}}, "ground_state": {"method": "r²SCAN", "program": "dft", "energy_above_hull_meV_per_atom": 127, "magnetic_order": "none"}, "notes_on_the_results": {"notes": ["The remaining notes are on the crystal's structure and ground state.", "The crystal lies 127 meV per atom above another structure of this formula, a measured one (COD 1533443) in space group C2/c."]}, "run_times": {"this_property": ["The learned potential PET-OMat, first guess at the structure, which DFT may not use (18 atoms): 19 s on 4 vCPUs (AMD EPYC).", "The learned potential PET-OMat, screening and relaxations of candidate slabs, 3 runs (at most 128 atoms): from 90 s (1 face) to 13 min (13 faces) on 16 vCPUs (AMD EPYC), summing to 17 min.", "r²SCAN relaxation in a fixed cell, 6 runs (cell with vacuum): from 14 s (54 atoms, 6 k-points, 6 steps) to 2.7 min (108 atoms, 9 k-points, 8 steps) on 16 vCPUs (Intel Xeon), summing to 7.8 min.", "r²SCAN single point, 7 runs (cell with vacuum): from 17 s (54 atoms, 9 k-points) to 2.0 min (108 atoms, 9 k-points) on 16 vCPUs (Intel Xeon), summing to 5.2 min.", "r²SCAN single point, 5 runs: from 10 s (18 atoms, 75 k-points) to 46 s (54 atoms, 6 k-points, cell with vacuum) on 4 vCPUs (Intel Xeon), summing to 2.0 min.", "r²SCAN single point with band energies, 3 runs (cell with vacuum): from 70 s (90 atoms, 9 k-points, bands at 14 k-points) to 3.2 min (108 atoms, 9 k-points, bands at 20 k-points) on 16 vCPUs (Intel Xeon), summing to 5.9 min.", "r²SCAN single point with band energies (18 atoms, 75 k-points, bands at 1 k-point): 12 s on 4 vCPUs (Intel Xeon).", "HSE06 single point with band energies (18 atoms, 75 k-points, bands at 2 k-points): 41 s on 16 vCPUs (Intel Xeon).", "HSE06 single point, 3 runs (cell with vacuum): from 64 s (54 atoms, 4 k-points) to 2.0 min (54 atoms, 6 k-points) on 16 vCPUs (Intel Xeon), summing to 4.7 min.", "Together these used 11 vCPU-hours.", "These runs were for 3 cuts of its faces together."]}}